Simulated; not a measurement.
{"formula": "Rh2VSi", "space_group": "I4/mmm", "property": "orbital make-up of the electronic states", "method": {"name": "r²SCAN, with Löwdin's projections of the states", "program": "our DFT code", "known_error": "In our tests on 61 crystals, our DFT code and VASP agreed within 0.05 eV on a centre and 1 point on a share nine times in ten, but another choice of orbitals often changes a share by 10 to 60% of itself, and typically moves a centre by 0.1 eV, or by 0.3 for an early metal's d and 0.7 for a metal's p."}, "notes": ["Our DFT code projects the states on free atoms' orbitals, made orthogonal by Löwdin's method, and our own script averages over energy, so counts and shares are approximate.", "A shell's centre is the mean energy of the middle 80% of its filled states, over all its element's atoms, and its marks are the means around their 10% and 90% points. Its count includes its share of the bonds, so a formally empty shell has one too.", "Energies are from the Fermi level, and states are counted down to −12 eV, or −17 for V 3d and Si 3p. A shell may have gaps between its marks, so its centre is a mean and needn't be a level. Weight in a distant band can pull a mark far out, and the centre too.", "Densities of states are of both spins, and are converged to about 5%, except beside narrow peaks and in dips. Those at the Fermi level are averaged over about 0.1 eV, so beside a steep edge they take in its tail.", "The rest of the states lies in shells that aren't named, such as most elements' outer s, or in no orbital, as between the atoms. Most metals' empty p shells aren't projected on, so their neighbours' counts and shares take in part of that weight.", "The remaining notes are on the crystal's structure and ground state.", "r²SCAN can give a metal moments that are too large, or that the real one lacks, and can choose the wrong order."], "structure": {"cell": {"a": 3.873, "c": 6.992}, "sites": [["Rh", "4d", 0, 0.5, 0.25], ["V", "2a", 0, 0, 0], ["Si", "2b", 0, 0, 0.5]], "relaxed_in": "r²SCAN", "starting_structure": "a calculated one from the Alexandria database"}, "values": {"filled_shells": {"Rh 4d": {"electrons_per_atom": 8.3, "centre_eV": -3.45, "lower_mark_eV": -5.7, "upper_mark_eV": -1.4}, "V 3d": {"electrons_per_atom": 3.8, "centre_eV": -2.28, "lower_mark_eV": -5.4, "upper_mark_eV": -0.3}, "Si 3p": {"electrons_per_atom": 2.9, "centre_eV": -4.65, "lower_mark_eV": -6.6, "upper_mark_eV": -1.3}}, "states_at_the_fermi_level_per_eV_per_atom": 0.61, "mean_states_per_eV_per_atom_in_ranges_from_the_fermi_level": {"−1.5 to 0 eV": 0.61, "−0.3 to 0 eV": 0.57, "0 to 0.3 eV": 0.56, "0 to 1.5 eV": 0.79}, "shares_at_the_fermi_level_percent": {"V 3d": 66, "Rh 4d": 23, "Si 3p": 5, "the rest": 6}, "states_at_the_fermi_level_per_eV_per_atom_of_its_element": {"Rh 4d": 0.28, "V 3d": 1.61, "Si 3p": 0.13}}, "ground_state": {"method": "r²SCAN", "program": "our DFT code", "energy_above_hull_meV_per_atom": 32, "magnetic_order": "antiferromagnetic"}, "notes_on_the_results": {"notes": ["Within 1.5 eV of the Fermi level the density of states, per eV and atom and averaged over about 0.1 eV, is highest (1.52) at +1.40 eV. Within 1.5 eV of the Fermi level it is lowest (0.38) at −0.80 eV."]}, "run_times": {"this_property": ["Our DFT code, r²SCAN single point with density of states (16 atoms, 243 k-points, 1,445-point k-mesh for the density of states, spin-polarised): 31 s on 16 vCPUs (AMD EPYC)."]}}